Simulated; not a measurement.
{"formula": "YbB6", "space_group": "Pm-3m", "property": "relaxed structure and ground state", "method": {"name": "optB88-vdW", "program": "VASP 6.6.1", "in_general": "The crystal is relaxed with density functional theory in VASP, a plane-wave PAW code, using optB88-vdW, a nonlocal van der Waals functional, with spin. DFT starts from a learned potential's guess (PET-MAD or PET-OMat) where that lies near the starting structure, and from the starting structure too where the guess goes far. A few collinear magnetic orders are tried wherever a moment survives, and the relaxation keeps the starting symmetry unless such an order lowers it. All this is at 0 K, for perfectly ordered crystals, without zero-point energy, spin–orbit coupling or a Hubbard U. VASP gives the energies, forces and stresses, and our own optimiser moves the atoms and the cell, with the stress corrected for the finite cutoff."}, "notes": ["Yb's 4f electrons are in the valence. Functionals often place such levels poorly, and we haven't tested optB88-vdW on them."], "structure": {"cell": {"a": 4.116}, "sites": [["Yb", "1a", 0, 0, 0], ["B", "6f", 0.2, 0.5, 0.5]], "relaxed_in": "optB88-vdW", "starting_structure": "a calculated one from the Materials Project", "before_relaxation": {"space_group": "Pm-3m", "cell": {"a": 4.128}, "sites": [["Yb", "1a", 0, 0, 0], ["B", "6f", 0.2014, 0.5, 0.5]]}}, "values": {"volume_Å3_per_atom": 9.96, "density_g_per_cm3": 5.67, "formation_energy_eV_per_atom": -0.433, "band_gap_eV": 0.0, "magnetic_order": "none"}, "notes_on_the_results": {"notes": ["Relaxed YbB₆: space group Pm-3m, 7 atoms in the primitive cell, 9.96 Å³ per atom, 5.67 g/cm³", "Neighbours: Yb has 24 B at 3.02 Å. B has 5 B (1 at 1.65 and 4 at 1.75 Å) and 4 Yb at 3.02 Å.", "Formation energy: −0.433 eV per atom, from fcc Yb (space group Fm-3m) and α-rhombohedral B (space group R-3m).", "Magnetism: no moments survive from a start with parallel spins.", "Band gap (optB88-vdW): none, as the valence and conduction bands overlap, by at least 0.03 eV. The density of states at the Fermi level, averaged over about 0.1 eV, is 0.23 per eV per atom."]}, "run_times": {"this_calculation": ["VASP, optB88-vdW single point, 3 runs (7 atoms): from 24 s (54 k-points, spin-polarised, light settings) to 35 s (432 k-points) on 16 vCPUs, summing to 85 s.", "The learned potential PET-OMat, finite-difference Hessian to precondition DFT's relaxation (7 atoms): 13 s on 4 vCPUs (Intel Xeon).", "VASP, optB88-vdW relaxation (7 atoms, 256 k-points, 3 steps): 56 s on 16 vCPUs (Intel Xeon).", "VASP, optB88-vdW single point with band energies (7 atoms, 686 k-points, bands at 320 k-points): 64 s on 16 vCPUs (Intel Xeon).", "Together these used 56 vCPU-minutes."]}}